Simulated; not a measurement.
{"material": "amorphous SiO₂/largely crystalline HfO₂ with an oxide layer of 75% Ti and 25% Mg", "family": "dipole layers between amorphous silica and largely crystalline hafnia", "design": {"dopant": "Mg", "codopant": "Ti", "share": 75}, "added_cations_1e14_per_cm2": {"Mg": 1.81, "Ti": 5.44}, "method": "Learned potentials made this structure. NEP89 quenched the two films, and PET-MAD relaxed them, and then, with every mass set to 25 u, melted the middle of the stack at 5000 K, held it at 3200 K for 4.5 ps, cooled it to 1400 K in 9 ps and then to 100 K, and relaxed it. r²SCAN at 500 eV (PAW, Γ point, dipole correction) then relaxed it for up to 12 steps, towards 0.12 eV/Å. Atoms tagged 0 stayed where the potentials put them, and those tagged 2 moved as one body. The undoped stacks' and crystalline oxides' values were calculated beforehand in the DFT code, with the same PAW files. A threshold shift is the vacuum step of a blank, which is the same stack with a layer of HfO₂, less this stack's.", "check_against_measurements": "This method missed its check: for six elements, differences between mean shifts were 0.32 V off, where 0.25 was allowed and predicting no change gives 0.44. That supports a large change's direction, and not its size. The other quantities are unchecked. Measured with Ti alone, in other stacks: about +0.25 V for 1 nm of its oxide (Maeng et al., Applied Physics Letters 96, 082905, 2010).", "limits": "There is no silicon channel, gate metal or fixed charge, and the layer was put at the interface by hand. The potentials have no explicit long-range electrostatics. PET-MAD's energies favour large dipoles more than r²SCAN's do, so it probably exaggerates differences between layers. The slab's free faces can set its gap. The melt's height is fixed by an assumed volume for each oxide, which the added thickness mostly repeats.", "note": "This is one small glass. Its step scatters from glass to glass by 0.6 to 1.2 V, depending on the layer, so only the mean of many is a prediction. A state's shares are as the DFT code divides it among the atoms, and another division would give other shares.", "zero_of_the_shifts": "The blank only adds HfO₂ to HfO₂, which should shift nothing, yet its vacuum step lies 0.26 ± 0.05 V from that of the stack with no layer, for an unknown cause. So the zero of these shifts is unsure by about that much, and those from the blank were mostly more negative than the measured ones. This layer's mean shift is negative from the blank and positive from the stack with no layer, so the calculation doesn't show which way it moves a threshold.", "threshold_shift_of_all_cells_V": {"mean": -0.209, "standard_error": 0.064, "cells": 125, "mean_from_the_stack_with_no_layer": 0.057}, "r2SCAN": {"vacuum_step_hafnia_less_silica_eV": -0.448, "slab_gap_eV": 3.168, "highest_filled_state_shares": {"Si": 0.0, "O": 0.94, "Hf": 0.03, "Ti": 0.02, "Mg": 0.01}, "lowest_empty_state_shares": {"Si": 0.0, "O": 0.19, "Hf": 0.01, "Ti": 0.79, "Mg": 0.0}, "threshold_shift_V": -1.025, "largest_force_left_eV_per_angstrom": 0.097, "dopants": {"Mg": {"effective_coordination_number": 4.79, "oxygen_bond_angstrom": 2.055, "share_of_its_oxygens_on_Si": 0.2, "share_of_its_oxygens_on_Hf": 0.6}, "Ti": {"effective_coordination_number": 4.19, "oxygen_bond_angstrom": 1.869, "share_of_its_oxygens_on_Si": 0.23, "share_of_its_oxygens_on_Hf": 0.59}}, "Si_O_Si_bridges": 45, "oxygens_on_one_Si": 6, "O_O_bonds": 0}, "structure_from_the_learned_potentials": {"cell_angstrom": [10.5, 10.5, 29.0], "elements": "Si Si O O O O O Si O O Si O O O Si O O O Si O O Si Si O O O O Si O O O O Si O Si O Si O Si O O O O O Si O Si Si Si O O Si Si O O O O O O Si O O O O O Si O Si Si O Si O O O O Hf O Hf Hf Hf O O O O O O Hf Hf Hf O O O Hf Hf Hf O O O O O Hf O O O O Hf Hf O O Hf O Hf O O O Hf Hf O O O Hf Hf O O Hf O Hf Hf O Hf O Hf O O O O O O O O O O O O O Ti O Ti O O O O Ti Ti O O O O O Mg O O Ti O Mg Ti", "tags": "0001110101000000110010010001101100011110110111111000000001011011000101102221221221121121121221121121222211112222121212121211112221221111111122221111111111111111111111", "positions_angstrom": [[7.484, 8.54, 6.359], [7.099, 0.85, 6.348], [1.597, 6.34, 6.017], [5.38, 0.874, 11.944], [5.345, 4.405, 12.243], [8.154, 0.278, 11.758], [4.735, 9.194, 9.026], [2.132, 10.244, 11.225], [6.748, 2.186, 5.482], [9.895, 2.089, 11.374], [2.865, 2.581, 6.484], [6.34, 3.605, 7.592], [8.898, 7.745, 6.406], [1.711, 3.65, 6.048], [1.023, 4.974, 6.659], [5.766, 0.5, 7.248], [2.621, 4.835, 12.438], [7.781, 4.94, 12.563], [5.43, 6.338, 6.123], [4.28, 2.982, 5.844], [7.119, 2.646, 11.208], [6.027, 9.98, 8.498], [9.657, 0.68, 8.178], [2.168, 7.16, 13.179], [5.428, 6.012, 7.738], [2.886, 7.628, 7.974], [1.308, 4.886, 8.261], [3.975, 4.632, 11.466], [1.14, 6.391, 10.678], [9.919, 5.189, 6.467], [6.585, 0.401, 9.71], [3.324, 9.527, 16.114], [6.574, 5.019, 8.375], [10.076, 2.051, 8.972], [5.82, 3.424, 6.051], [1.494, 3.238, 10.252], [6.795, 1.048, 11.186], [0.697, 5.944, 15.519], [2.352, 6.403, 11.755], [6.456, 7.503, 5.693], [2.725, 1.027, 10.395], [9.881, 4.591, 9.969], [7.07, 8.876, 7.908], [3.764, 6.196, 10.917], [6.789, 4.216, 11.498], [6.61, 4.876, 9.997], [7.864, 5.25, 14.212], [4.189, 0.744, 13.038], [9.635, 0.472, 11.081], [3.097, 2.569, 8.084], [2.08, 8.963, 5.888], [1.762, 10.338, 6.718], [2.645, 7.499, 6.369], [8.332, 1.097, 7.368], [2.472, 10.2, 8.162], [7.482, 9.965, 5.548], [10.321, 6.966, 8.418], [2.448, 8.888, 10.359], [4.007, 6.961, 5.68], [0.437, 5.738, 9.372], [3.059, 10.058, 12.57], [2.395, 1.121, 5.964], [9.49, 10.309, 9.554], [3.955, 3.45, 10.361], [0.201, 0.15, 7.048], [9.241, 6.435, 7.296], [7.943, 5.784, 7.988], [10.403, 3.049, 10.167], [3.154, 8.936, 8.896], [0.544, 10.292, 11.61], [2.815, 2.512, 9.695], [5.884, 4.93, 5.395], [5.587, 4.122, 21.588], [5.59, 7.623, 21.582], [8.115, 0.629, 21.782], [0.095, 7.577, 19.439], [8.112, 7.627, 21.779], [4.331, 0.622, 23.166], [5.349, 0.673, 19.526], [9.581, 4.125, 23.177], [2.861, 7.619, 21.773], [6.462, 4.459, 17.727], [9.143, 4.045, 17.798], [0.34, 0.635, 21.584], [1.281, 3.769, 14.463], [1.506, 5.77, 19.924], [4.332, 4.12, 23.171], [10.376, 3.983, 16.07], [2.827, 9.207, 18.093], [5.621, 2.374, 23.545], [6.421, 5.042, 14.942], [0.336, 4.123, 21.594], [9.581, 7.626, 23.166], [7.966, 5.812, 18.307], [0.038, 4.008, 19.48], [3.181, 2.368, 23.6], [1.433, 9.374, 19.915], [9.215, 0.7, 17.72], [0.372, 9.377, 23.528], [1.174, 0.105, 17.67], [1.749, 9.373, 22.061], [0.339, 7.621, 21.584], [2.865, 0.626, 21.775], [3.182, 9.37, 23.586], [9.522, 2.298, 19.751], [0.006, 0.497, 19.397], [5.374, 4.119, 19.505], [9.396, 9.194, 19.274], [8.431, 5.88, 23.599], [9.584, 0.626, 23.169], [5.592, 0.633, 21.586], [1.745, 2.373, 22.074], [6.754, 5.81, 19.956], [5.62, 9.374, 23.533], [4.219, 5.852, 19.777], [6.997, 5.875, 22.071], [2.816, 2.446, 18.156], [8.112, 4.126, 21.791], [8.859, 4.163, 14.876], [3.182, 5.875, 23.597], [5.422, 7.654, 19.439], [7.0, 9.377, 22.069], [1.505, 2.263, 19.728], [8.934, 9.282, 16.168], [7.708, 9.636, 17.863], [6.72, 2.556, 19.974], [4.33, 7.62, 23.161], [1.744, 5.87, 22.073], [8.434, 9.376, 23.597], [2.794, 5.888, 18.342], [0.371, 5.877, 23.545], [6.997, 2.376, 22.076], [4.217, 9.332, 19.615], [4.89, 0.16, 14.331], [6.706, 9.442, 19.868], [4.195, 2.441, 19.681], [9.447, 5.814, 19.725], [4.032, 7.467, 17.9], [1.543, 7.547, 18.048], [9.497, 6.952, 17.469], [8.433, 2.375, 23.605], [5.62, 5.874, 23.538], [0.373, 2.372, 23.548], [2.861, 4.122, 21.788], [8.555, 6.704, 14.575], [2.129, 5.426, 14.448], [3.908, 0.654, 17.975], [4.801, 0.244, 16.156], [0.675, 8.646, 15.55], [0.074, 2.005, 15.902], [1.122, 0.296, 14.572], [3.939, 4.165, 17.833], [10.486, 0.04, 16.201], [5.274, 4.177, 16.133], [2.788, 2.044, 16.156], [6.982, 7.584, 18.083], [3.21, 1.99, 13.326], [6.044, 9.616, 16.586], [5.353, 2.481, 15.977], [2.241, 9.104, 14.444], [6.706, 0.899, 18.103], [1.329, 4.128, 17.812], [1.848, 1.977, 14.692], [3.561, 5.19, 15.418], [8.044, 2.323, 18.421], [9.758, 7.551, 15.756]]}, "structure_after_r2SCAN": {"cell_angstrom": [10.5, 10.5, 29.0], "elements": "Si Si O O O O O Si O O Si O O O Si O O O Si O O Si Si O O O O Si O O O O Si O Si O Si O Si O O O O O Si O Si Si Si O O Si Si O O O O O O Si O O O O O Si O Si Si O Si O O O O Hf O Hf Hf Hf O O O O O O Hf Hf Hf O O O Hf Hf Hf O O O O O Hf O O O O Hf Hf O O Hf O Hf O O O Hf Hf O O O Hf Hf O O Hf O Hf Hf O Hf O Hf O O O O O O O O O O O O O Ti O Ti O O O O Ti Ti O O O O O Mg O O Ti O Mg Ti", "tags": "0001110101000000110010010001101100011110110111111000000001011011000101102221221221121121121221121121222211112222121212121211112221221111111122221111111111111111111111", "positions_angstrom": [[7.484, 8.54, 6.359], [7.099, 0.85, 6.348], [1.597, 6.34, 6.017], [5.479, 0.784, 11.856], [5.403, 4.273, 12.223], [8.237, 0.238, 11.746], [4.735, 9.194, 9.026], [2.198, 10.192, 11.213], [6.748, 2.186, 5.482], [9.962, 2.066, 11.382], [2.865, 2.581, 6.484], [6.34, 3.605, 7.592], [8.898, 7.745, 6.406], [1.711, 3.65, 6.048], [1.023, 4.974, 6.659], [5.766, 0.5, 7.248], [2.681, 4.71, 12.357], [7.866, 4.825, 12.431], [5.43, 6.338, 6.123], [4.28, 2.982, 5.844], [7.184, 2.582, 11.076], [6.027, 9.98, 8.498], [9.657, 0.68, 8.178], [2.278, 7.036, 13.127], [5.428, 6.012, 7.738], [2.886, 7.628, 7.974], [1.308, 4.886, 8.261], [4.057, 4.529, 11.417], [1.212, 6.347, 10.652], [9.919, 5.189, 6.467], [6.687, 0.348, 9.669], [3.53, 9.133, 15.893], [6.574, 5.019, 8.375], [10.076, 2.051, 8.972], [5.82, 3.424, 6.051], [1.534, 3.198, 10.235], [6.892, 0.984, 11.14], [0.743, 5.654, 15.332], [2.434, 6.296, 11.706], [6.456, 7.503, 5.693], [2.775, 0.972, 10.374], [9.914, 4.576, 9.984], [7.07, 8.876, 7.908], [3.847, 6.092, 10.876], [6.827, 4.124, 11.428], [6.588, 4.863, 9.979], [7.964, 5.057, 14.073], [4.331, 0.572, 12.965], [9.714, 0.452, 11.074], [3.097, 2.569, 8.084], [2.08, 8.963, 5.888], [1.762, 10.338, 6.718], [2.645, 7.499, 6.369], [8.332, 1.097, 7.368], [2.472, 10.2, 8.162], [7.482, 9.965, 5.548], [10.321, 6.966, 8.418], [2.434, 8.835, 10.33], [4.007, 6.961, 5.68], [0.444, 5.732, 9.37], [3.209, 9.898, 12.47], [2.395, 1.121, 5.964], [9.554, 10.292, 9.544], [4.029, 3.36, 10.314], [0.201, 0.15, 7.048], [9.241, 6.435, 7.296], [7.943, 5.784, 7.988], [10.439, 3.034, 10.172], [3.154, 8.936, 8.896], [0.619, 10.278, 11.599], [2.847, 2.456, 9.689], [5.884, 4.93, 5.395], [5.715, 3.67, 21.299], [5.717, 7.171, 21.292], [8.242, 0.177, 21.493], [0.238, 7.141, 19.158], [8.24, 7.175, 21.49], [4.458, 0.17, 22.876], [5.475, 0.256, 19.245], [9.708, 3.673, 22.888], [2.988, 7.167, 21.483], [6.607, 4.024, 17.501], [9.255, 3.639, 17.547], [0.468, 0.183, 21.295], [1.436, 3.503, 14.322], [1.646, 5.329, 19.61], [4.46, 3.668, 22.882], [10.456, 3.638, 15.846], [2.945, 8.782, 17.845], [5.748, 1.922, 23.256], [6.53, 4.917, 14.819], [0.464, 3.671, 21.305], [9.708, 7.174, 22.877], [8.095, 5.39, 18.072], [0.158, 3.58, 19.216], [3.309, 1.916, 23.311], [1.561, 8.937, 19.62], [9.294, 0.291, 17.473], [0.5, 8.925, 23.239], [1.313, -0.197, 17.431], [1.877, 8.921, 21.772], [0.466, 7.169, 21.294], [2.992, 0.174, 21.486], [3.31, 8.918, 23.297], [9.62, 1.877, 19.462], [0.102, 0.078, 19.143], [5.486, 3.668, 19.237], [9.536, 8.763, 18.98], [8.559, 5.429, 23.31], [9.712, 0.174, 22.88], [5.719, 0.181, 21.297], [1.872, 1.921, 21.785], [6.875, 5.352, 19.69], [5.748, 8.922, 23.244], [4.349, 5.414, 19.453], [7.124, 5.423, 21.781], [2.919, 1.994, 17.933], [8.24, 3.674, 21.502], [8.934, 3.912, 14.672], [3.31, 5.423, 23.308], [5.526, 7.209, 19.158], [7.127, 8.925, 21.78], [1.609, 1.846, 19.49], [9.062, 8.933, 15.886], [7.813, 9.19, 17.575], [6.828, 2.033, 19.65], [4.457, 7.168, 22.871], [1.872, 5.418, 21.784], [8.561, 8.924, 23.308], [2.934, 5.453, 17.992], [0.499, 5.425, 23.256], [7.124, 1.924, 21.787], [4.346, 8.904, 19.345], [5.088, -0.063, 14.199], [6.848, 9.067, 19.546], [4.296, 1.995, 19.453], [9.574, 5.388, 19.472], [4.161, 7.063, 17.627], [1.675, 7.117, 17.754], [9.604, 6.585, 17.239], [8.56, 1.923, 23.315], [5.748, 5.422, 23.248], [0.5, 1.92, 23.259], [2.989, 3.67, 21.499], [8.706, 6.484, 14.366], [2.211, 5.189, 14.368], [4.033, 0.232, 17.722], [5.075, -0.249, 16.016], [0.846, 8.376, 15.432], [0.155, 1.675, 15.64], [1.268, -0.024, 14.361], [4.08, 3.682, 17.6], [10.611, -0.307, 15.958], [5.402, 3.904, 15.946], [2.925, 1.685, 15.935], [7.11, 7.145, 17.852], [3.337, 1.808, 13.2], [6.234, 8.978, 16.238], [5.54, 2.278, 15.622], [2.402, 8.806, 14.279], [6.683, 0.453, 17.622], [1.439, 3.697, 17.533], [1.95, 1.679, 14.518], [3.545, 5.046, 15.495], [8.131, 1.869, 18.096], [9.908, 7.244, 15.566]]}, "run_times": ["melt and quench of 2 cells with the learned potential PET-MAD, 64 runs (166 atoms): 2,293 to 5,733 s each on 4 vCPUs (AMD EPYC, Intel Xeon).", "r²SCAN relaxation, 127 runs (166 atoms): 90 to 1,188 s each on 16 vCPUs (AMD EPYC, Intel Xeon).", "HSE06 single point, 4 runs (166 atoms): 429 to 590 s each on 16 vCPUs (AMD EPYC)."]}